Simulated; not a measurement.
{"formula": "LuMnF7", "space_group": "P2_1/m", "property": "band gap", "method": {"name": "HSE06, without phonons or spin–orbit coupling", "program": "dft", "known_error": "In our tests on 44 magnetic insulators of 3d metals, HSE06 missed the measured gap, mostly an edge of absorption, by 0.7 eV on average, and was usually too wide."}, "notes": ["Whether the gap is direct is judged in the zone of the magnetic cell, which is twice as large as the crystal's primitive cell and folds its bands.", "Excitations within a partly filled d shell can absorb light far below this gap.", "HSE06 with spin–orbit coupling isn't set up here for magnets.", "Spin–orbit coupling, which is left out, may change this gap.", "The remaining notes are on the crystal's structure and ground state.", "r²SCAN+U can choose the wrong magnetic order, or give one to a crystal that really has none."], "values": {"band_gap_eV": 4.73, "gap_type": "direct", "least_direct_gap_eV": 4.73, "band_gap_with_spin_orbit_eV": null, "sizes_of_the_largest_moments_within_atomic_spheres_μB": {"Mn": 2.49}}, "structure": {"cell": {"a": 5.689, "b": 5.469, "c": 7.906, "beta": 104.28}, "sites": [["Lu", "2e", 0.1513, 0.25, 0.1982], ["Mn", "2e", 0.32, 0.25, 0.7255], ["F", "2a", 0, 0, 0], ["F", "2e", 0.2792, 0.25, 0.4896], ["F", "2e", 0.3747, 0.25, 0.9571], ["F", "4f", 0.0924, 0.0119, 0.7], ["F", "4f", 0.4474, 0.5172, 0.2599]], "relaxed_in": "r²SCAN+U (U = 1.7 eV on Mn)", "starting_structure": "a guess, made by putting other elements into another crystal's structure, and relaxing or resizing it with learned potentials"}, "ground_state": {"method": "r²SCAN+U", "program": "dft", "energy_above_hull_meV_per_atom": 0, "band_gap_eV": 3.1, "magnetic_order": "antiferromagnetic"}, "run_times": {"this_property": ["HSE06 single point with band energies (36 atoms, 12 k-points, bands at 4 k-points, spin-polarised): 60 s on 16 vCPUs (AMD EPYC)."]}}